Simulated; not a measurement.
{"formula": "CrGeSbO6", "space_group": "P4_2nm", "property": "dielectric response", "method": {"name": "r²SCAN+U (U = 1 eV on Cr) finite displacements for the vibrations and the Born charges, by forces and Berry phases, and HSE06 perturbation theory for the electronic permittivity, at 0 K, in its magnetic order and averaged over that order's domains", "program": "dft", "known_error": "In our tests of this method on magnetic insulators in which HSE06 gave a value, most of them with a U, the electronic permittivity was typically 5% from the measured one (12 crystals, whose mean errors reached 10%), and the static one typically 7% (15, many measured at room temperature, whose mean errors reached 21%)."}, "notes": ["Perturbation theory here doesn't take r²SCAN with spin, so the electronic permittivity is HSE06's, on the same structure.", "The indices and the reflectance, at normal incidence, hold well below the gap and above the vibrations, and the polarisability is by Clausius and Mossotti's relation. A single permittivity is a mean over directions, and the single index and the reflectance follow from the mean electronic permittivity. The principal indices are listed lowest first, and the birefringence is their spread.", "Tensors have x along a and y in the plane of a and b, and a Born tensor is that of the atom at its site's listed position, with a row for each direction of the field. An element's sites are numbered in the structure's order.", "The listed frequencies are harmonic, at Γ and transverse, with each degenerate set given once. Stability away from Γ wasn't calculated.", "The static permittivity is for a cell that keeps its shape, so it leaves out any part from a piezoelectric strain.", "The values leave out spin–orbit coupling.", "The remaining notes are on the crystal's structure and ground state.", "In our tests on oxides, the gap in r²SCAN with a U missed measured ones by 0.5 eV on average, and was about as often too wide as too narrow.", "r²SCAN+U can choose the wrong magnetic order, or give one to a crystal that really has none."], "structure": {"cell": {"a": 4.536, "c": 8.993}, "sites": [["Cr", "2a", 0, 0, 0], ["Ge", "2a", 0, 0, 0.3327], ["Sb", "2a", 0, 0, 0.6668], ["O", "4c", 0.19, 0.19, 0.1725], ["O", "4c", 0.1914, 0.1914, 0.494], ["O", "4c", 0.2018, 0.2018, 0.8328]], "relaxed_in": "r²SCAN+U (U = 1 eV on Cr)", "starting_structure": "a calculated one from the Materials Project"}, "values": {"static_permittivity": 11.2, "electronic_permittivity": 4.24, "ionic_permittivity": 6.92, "refractive_index": 2.06, "principal_refractive_indices": [2.015, 2.015, 2.145], "birefringence": 0.13, "reflectance_below_the_gap": 0.12, "electronic_polarisability_Å3_per_formula_unit": 11.5, "static_permittivity_tensor": [[11.6, 0, 0], [0, 11.6, 0], [0, 0, 10.2]], "electronic_permittivity_tensor": [[4.06, 0, 0], [0, 4.06, 0], [0, 0, 4.6]], "born_charges_e": [{"site": "Cr", "mean": 3.3, "tensor": [[3.1, -0.58, 0], [-0.58, 3.1, 0], [0, 0, 3.7]]}, {"site": "Ge", "mean": 4.38, "tensor": [[4.29, -0.61, 0], [-0.61, 4.29, 0], [0, 0, 4.57]]}, {"site": "Sb", "mean": 4.99, "tensor": [[4.88, -0.62, 0], [-0.62, 4.88, 0], [0, 0, 5.19]]}, {"site": "O1", "mean": -2.15, "tensor": [[-2.07, -0.8, -0.01], [-0.8, -2.07, -0.01], [-0.18, -0.18, -2.3]]}, {"site": "O2", "mean": -2.11, "tensor": [[-2.08, -0.83, -0.01], [-0.83, -2.08, -0.01], [-0.04, -0.04, -2.16]]}, {"site": "O3", "mean": -2.08, "tensor": [[-1.99, -0.78, 0.07], [-0.78, -1.99, 0.07], [0.14, 0.14, -2.26]]}], "infrared_active_frequencies_cm-1": [134, 188, 255, 279, 302, 314, 336, 342, 359, 377, 502, 511, 540, 565, 603, 608, 614, 622, 654, 676, 777, 784], "permittivity_that_each_adds": [0.01, 0.01, 0.18, 1.52, 0.02, 0.94, 0.26, 0.0, 0.77, 0.15, 0.08, 1.68, 0.02, 0.34, 0.02, 0.06, 0.0, 0.01, 0.84, 0.0, 0.0, 0.0], "other_optical_frequencies_cm-1": [140, 202, 242, 268, 292, 335, 358, 402, 425, 568, 646, 691, 716, 760, 809], "highest_polar_longitudinal_frequency_cm-1": 808}, "ground_state": {"method": "r²SCAN+U", "program": "dft", "energy_above_hull_meV_per_atom": 0, "magnetic_order": "antiferromagnetic"}, "notes_on_the_results": {"notes": ["Of the 6.92 that the ions add to the mean permittivity, 1.68 comes from the vibration at 511 cm⁻¹ (kinetic energy 67% O and 24% Cr), 1.52 from that at 279 cm⁻¹ (53% Ge, 30% O and 17% Cr) and 0.94 from that at 314 cm⁻¹ (88% O). The lowest vibration that adds 0.1 or more is at 255 cm⁻¹ (44% Sb, 32% O and 19% Ge), and adds 0.18. The polar vibrations' mean frequency, weighted by what each adds and taken over inverse squares, is 366 cm⁻¹.", "The lowest optical vibration's kinetic energy is 64% Sb and 26% Ge, and the highest one's 100% O.", "For comparison, the crystal was relaxed again and calculated wholly in PBEsol, with a U of 2.8 eV on Cr. Its volume there is 0.6% larger. Its gap on the k-mesh is then 1.81 eV. That gives a mean electronic permittivity of 5.06 and a static one of 12.4, with the lowest vibration at 123 cm⁻¹. That relaxation, and any run in PBEsol with phonons or Berry phases, count in this record's times, but not in its values."]}, "run_times": {"this_property": ["r²SCAN+U finite-difference Γ-point phonons with their ground state (36 atoms, 54 k-points, spin-polarised): 25 min on 16 vCPUs (AMD EPYC).", "r²SCAN+U single point with Berry-phase polarisation, 55 runs (36 atoms, 112 k-points, spin-polarised): 40 s to 2.8 min each on 16 vCPUs, summing to 90 min.", "HSE06 single point (36 atoms, 12 k-points, spin-polarised): 55 s on 16 vCPUs (AMD EPYC).", "HSE06 DFPT permittivity and Born charges with their ground state (36 atoms, 12 k-points, further k-points of its own for the field's response, spin-polarised): 8.2 min on 32 vCPUs (AMD EPYC).", "PBEsol+U single point (36 atoms, 24 k-points, spin-polarised): 28 s on 4 vCPUs (AMD EPYC).", "PBEsol+U single point (36 atoms, 96 k-points, spin-polarised): 36 s on 16 vCPUs (AMD EPYC).", "PBEsol+U relaxation (36 atoms, 24 k-points, spin-polarised, 6 steps): 21 s on 16 vCPUs (AMD EPYC).", "PBEsol+U single point with band energies, 2 runs (36 atoms, 96 k-points, spin-polarised): 43 s (bands at 20 k-points) and 66 s (bands at 67 k-points) on 16 vCPUs (AMD EPYC).", "PBEsol+U DFPT Γ-point phonons, permittivity and Born charges with their ground state (36 atoms, 54 k-points, further k-points of its own for the field's response, spin-polarised): 5.3 min on 16 vCPUs (AMD EPYC).", "Together these used 37 vCPU-hours."]}}